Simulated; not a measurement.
{"material": "amorphous SiO₂/largely crystalline HfO₂ with an oxide layer of 50% Mg and 50% U", "family": "dipole layers between amorphous silica and largely crystalline hafnia", "design": {"dopant": "U", "codopant": "Mg", "share": 50}, "added_cations_1e14_per_cm2": {"Mg": 3.63, "U": 3.63}, "method": "Learned potentials made this structure. NEP89 quenched the two films, and PET-MAD relaxed them, and then, with every mass set to 25 u, melted the middle of the stack at 5000 K, held it at 3200 K for 4.5 ps, cooled it to 1400 K in 9 ps and then to 100 K, and relaxed it. r²SCAN at 500 eV (PAW, Γ point, dipole correction) then relaxed it for up to 12 steps, towards 0.12 eV/Å. Atoms tagged 0 stayed where the potentials put them, and those tagged 2 moved as one body. The undoped stacks' and crystalline oxides' values were calculated beforehand in the DFT code, with the same PAW files. A threshold shift is the vacuum step of a blank, which is the same stack with a layer of HfO₂, less this stack's.", "check_against_measurements": "This method missed its check: for six elements, differences between mean shifts were 0.32 V off, where 0.25 was allowed and predicting no change gives 0.44. That supports a large change's direction, and not its size. The other quantities are unchecked. No measured shift was compared for U.", "limits": "There is no silicon channel, gate metal or fixed charge, and the layer was put at the interface by hand. The potentials have no explicit long-range electrostatics. PET-MAD's energies favour large dipoles more than r²SCAN's do, so it probably exaggerates differences between layers. The slab's free faces can set its gap. The melt's height is fixed by an assumed volume for each oxide, which the added thickness mostly repeats.", "note": "This is one small glass. Its step scatters from glass to glass by 0.6 to 1.2 V, depending on the layer, so only the mean of many is a prediction. A state's shares are as the DFT code divides it among the atoms, and another division would give other shares.", "zero_of_the_shifts": "The blank only adds HfO₂ to HfO₂, which should shift nothing, yet its vacuum step lies 0.26 ± 0.05 V from that of the stack with no layer, for an unknown cause. So the zero of these shifts is unsure by about that much, and those from the blank were mostly more negative than the measured ones.", "threshold_shift_of_all_cells_V": {"mean": -0.366, "standard_error": 0.068, "cells": 126, "mean_from_the_stack_with_no_layer": -0.092}, "r2SCAN": {"vacuum_step_hafnia_less_silica_eV": -2.062, "slab_gap_eV": 1.324, "highest_filled_state_shares": {"Si": 0.01, "O": 0.69, "Hf": 0.01, "U": 0.28, "Mg": 0.0}, "lowest_empty_state_shares": {"Si": 0.0, "O": 0.12, "Hf": 0.0, "U": 0.87, "Mg": 0.0}, "threshold_shift_V": 0.088, "largest_force_left_eV_per_angstrom": 0.073, "dopants": {"Mg": {"effective_coordination_number": 4.5, "oxygen_bond_angstrom": 2.042, "share_of_its_oxygens_on_Si": 0.44, "share_of_its_oxygens_on_Hf": 0.61}, "U": {"effective_coordination_number": 4.26, "oxygen_bond_angstrom": 1.995, "share_of_its_oxygens_on_Si": 0.37, "share_of_its_oxygens_on_Hf": 0.42}}, "Si_O_Si_bridges": 39, "oxygens_on_one_Si": 18, "O_O_bonds": 0}, "structure_from_the_learned_potentials": {"cell_angstrom": [10.5, 10.5, 29.0], "elements": "Si Si O O O Si O Si Si O O Si O O Si O O O O O O Si O O Si Si Si Si O O O Si O O O O Si O Si O O O O O Si O O O Si O O Si O Si O O Si O O O Si O Si O O O O O Si O Si O O O O Hf O Hf O Hf O O Hf O Hf Hf O O Hf O O O Hf O Hf O Hf O O O Hf O Hf O Hf Hf O Hf O O O O O O O O O O O O Hf O O O O Hf Hf O O Hf O O O Hf Hf Hf O Hf O O Hf O O O O O U O O O O O O Mg O O O U Mg O O Mg U O O O Mg U", "tags": "011011000100011110110110101111011001110111111100100100111010000011000100212111112222122221121212211111221112212111212121221212121222212221112211111111111111111111111111", "positions_angstrom": [[5.265, 9.789, 6.077], [7.512, 5.811, 9.129], [1.88, 4.208, 16.923], [4.364, 3.748, 6.482], [8.635, 5.354, 10.2], [1.937, 2.815, 17.702], [2.082, 4.79, 7.133], [4.171, 7.804, 8.091], [0.012, 1.104, 6.804], [0.94, 9.16, 10.621], [4.382, 6.175, 7.81], [0.307, 8.926, 5.812], [2.952, 1.602, 7.287], [3.409, 7.803, 19.108], [10.436, 7.914, 10.615], [9.476, 1.612, 11.923], [6.064, 6.379, 14.882], [5.263, 8.869, 7.455], [0.282, 4.456, 11.432], [9.98, 7.46, 12.104], [6.665, 4.502, 8.603], [2.048, 10.277, 10.985], [1.81, 2.927, 9.022], [0.81, 10.486, 5.916], [9.475, 7.799, 13.612], [8.231, 9.89, 6.049], [2.828, 5.506, 16.738], [5.04, 7.002, 10.621], [2.967, 3.679, 11.977], [7.422, 1.929, 18.045], [0.596, 0.721, 8.302], [7.909, 1.98, 11.736], [0.561, 2.778, 18.636], [3.448, 6.298, 5.441], [4.139, 8.991, 5.151], [5.104, 7.605, 12.119], [0.348, 1.474, 12.733], [7.52, 2.299, 10.154], [2.056, 1.378, 8.62], [2.497, 6.288, 12.843], [9.208, 8.33, 9.64], [3.678, 10.214, 18.219], [6.466, 6.82, 9.862], [5.032, 4.806, 13.034], [10.247, 5.148, 10.09], [5.461, 1.26, 16.252], [1.498, 8.148, 5.021], [10.365, 4.466, 8.609], [7.49, 10.271, 13.699], [6.758, 9.815, 5.391], [2.825, 8.132, 7.232], [6.27, 3.142, 9.485], [8.307, 6.558, 7.902], [2.994, 7.885, 5.624], [4.166, 8.024, 9.681], [2.791, 0.362, 9.65], [4.403, 4.33, 11.617], [8.932, 0.849, 6.441], [2.922, 9.639, 12.148], [9.318, 9.075, 5.123], [3.603, 5.219, 6.702], [0.397, 2.699, 6.694], [4.455, 2.186, 7.089], [5.073, 0.924, 6.252], [5.354, 3.331, 10.811], [8.23, 0.544, 14.909], [5.297, 2.321, 8.488], [10.45, 8.149, 7.231], [1.056, 3.74, 7.802], [1.397, 1.131, 11.579], [9.045, 8.014, 8.06], [8.076, 9.159, 7.482], [1.984, 5.776, 23.919], [0.139, 10.372, 18.283], [8.979, 5.776, 23.915], [9.107, 8.768, 18.771], [7.235, 9.611, 18.552], [5.269, 8.806, 18.722], [8.985, 1.992, 19.961], [7.23, 0.813, 19.772], [8.972, 2.967, 23.975], [1.978, 0.526, 23.925], [0.23, 1.818, 23.553], [0.234, 0.564, 21.969], [8.938, 3.276, 18.374], [8.986, 9.655, 22.455], [8.984, 0.527, 23.927], [0.23, 3.29, 22.167], [3.731, 7.066, 23.551], [1.63, 9.58, 16.302], [3.307, 0.596, 14.488], [5.481, 8.216, 23.978], [4.38, 6.618, 13.954], [5.477, 0.525, 23.911], [10.381, 6.672, 16.136], [7.239, 0.559, 21.969], [1.982, 4.403, 22.448], [9.956, 5.366, 17.773], [9.551, 8.37, 16.857], [1.958, 5.209, 20.086], [7.194, 5.673, 19.85], [5.39, 9.949, 20.349], [8.977, 4.401, 22.449], [7.217, 5.812, 21.969], [0.079, 5.894, 19.672], [3.832, 5.95, 19.785], [0.734, 2.798, 13.594], [5.474, 4.406, 22.452], [1.984, 2.968, 23.976], [7.268, 3.764, 15.396], [1.981, 8.218, 23.977], [5.776, 7.048, 19.499], [1.934, 9.968, 20.174], [5.364, 4.636, 20.296], [7.236, 8.536, 22.166], [7.203, 4.427, 18.336], [5.476, 5.774, 23.93], [9.069, 10.0, 20.378], [3.719, 0.557, 21.964], [0.528, 5.27, 14.715], [5.482, 9.647, 22.448], [5.474, 2.966, 23.976], [8.641, 7.068, 19.663], [3.732, 8.532, 22.158], [2.042, 1.976, 20.52], [3.726, 1.816, 23.545], [3.67, 1.036, 19.887], [3.728, 3.28, 22.15], [3.34, 5.434, 15.219], [7.23, 7.065, 23.553], [0.234, 8.536, 22.156], [0.236, 5.813, 21.964], [7.224, 3.286, 22.156], [0.368, 1.084, 20.001], [0.234, 7.07, 23.547], [1.983, 9.654, 22.45], [3.736, 5.809, 21.967], [1.925, 8.961, 18.332], [5.957, 9.892, 14.067], [8.906, 6.616, 14.61], [7.227, 1.82, 23.547], [8.986, 8.216, 23.979], [5.51, 1.906, 19.866], [4.007, 5.336, 17.864], [3.69, 8.472, 14.468], [8.381, 8.959, 13.401], [0.066, 0.423, 16.07], [1.85, 6.836, 16.938], [7.447, 5.987, 12.478], [0.552, 6.573, 9.948], [0.448, 0.301, 13.896], [7.589, 3.203, 12.714], [9.512, 2.028, 16.599], [7.354, 1.84, 16.062], [7.202, 0.6, 12.29], [3.405, 2.579, 18.383], [9.053, 4.581, 20.254], [7.272, 4.949, 13.917], [4.699, 9.394, 12.7], [0.336, 8.125, 14.466], [4.226, 5.612, 10.65], [1.907, 9.253, 13.926], [4.392, 10.228, 15.706], [0.507, 7.796, 19.208], [1.683, 1.625, 16.619], [5.361, 8.834, 16.702], [5.403, 3.366, 18.517], [1.569, 4.632, 13.19]]}, "structure_after_r2SCAN": {"cell_angstrom": [10.5, 10.5, 29.0], "elements": "Si Si O O O Si O Si Si O O Si O O Si O O O O O O Si O O Si Si Si Si O O O Si O O O O Si O Si O O O O O Si O O O Si O O Si O Si O O Si O O O Si O Si O O O O O Si O Si O O O O Hf O Hf O Hf O O Hf O Hf Hf O O Hf O O O Hf O Hf O Hf O O O Hf O Hf O Hf Hf O Hf O O O O O O O O O O O O Hf O O O O Hf Hf O O Hf O O O Hf Hf Hf O Hf O O Hf O O O O O U O O O O O O Mg O O O U Mg O O Mg U O O O Mg U", "tags": "011011000100011110110110101111011001110111111100100100111010000011000100212111112222122221121212211111221112212111212121221212121222212221112211111111111111111111111111", "positions_angstrom": [[5.265, 9.789, 6.077], [7.503, 5.816, 9.124], [1.657, 4.533, 16.803], [4.364, 3.748, 6.482], [8.634, 5.38, 10.199], [1.67, 3.118, 17.54], [2.082, 4.79, 7.133], [4.171, 7.804, 8.091], [0.012, 1.104, 6.804], [0.844, 9.269, 10.628], [4.382, 6.175, 7.81], [0.307, 8.926, 5.812], [2.952, 1.602, 7.287], [3.205, 8.166, 19.052], [10.398, 7.978, 10.59], [9.439, 1.719, 11.864], [6.014, 6.511, 14.884], [5.263, 8.869, 7.455], [0.317, 4.571, 11.417], [9.946, 7.524, 12.082], [6.665, 4.502, 8.603], [1.984, 10.352, 10.976], [1.81, 2.927, 9.024], [0.81, 10.486, 5.916], [9.404, 8.0, 13.526], [8.231, 9.89, 6.049], [2.674, 5.776, 16.656], [5.031, 7.034, 10.615], [2.99, 3.746, 12.118], [7.167, 2.338, 17.936], [0.596, 0.721, 8.302], [7.884, 2.136, 11.71], [0.302, 3.123, 18.476], [3.448, 6.298, 5.441], [4.139, 8.991, 5.151], [5.084, 7.692, 12.097], [0.303, 1.636, 12.683], [7.505, 2.381, 10.134], [2.056, 1.378, 8.62], [2.464, 6.386, 12.789], [9.156, 8.365, 9.638], [3.515, 10.556, 18.123], [6.452, 6.822, 9.86], [5.084, 4.917, 13.047], [10.246, 5.208, 10.053], [5.359, 1.442, 16.025], [1.498, 8.148, 5.021], [10.365, 4.466, 8.609], [7.406, 10.414, 13.629], [6.758, 9.815, 5.391], [2.825, 8.132, 7.232], [6.231, 3.174, 9.482], [8.307, 6.558, 7.902], [2.994, 7.885, 5.624], [4.152, 8.044, 9.677], [2.787, 0.386, 9.667], [4.413, 4.382, 11.662], [8.932, 0.849, 6.441], [2.857, 9.683, 12.114], [9.318, 9.075, 5.123], [3.603, 5.219, 6.702], [0.397, 2.699, 6.694], [4.455, 2.186, 7.089], [5.073, 0.924, 6.252], [5.319, 3.368, 10.819], [8.146, 0.674, 14.855], [5.297, 2.321, 8.488], [10.45, 8.149, 7.231], [1.056, 3.74, 7.802], [1.382, 1.232, 11.579], [9.045, 8.014, 8.06], [8.076, 9.159, 7.482], [1.753, 6.239, 23.834], [-0.03, 10.718, 18.203], [8.749, 6.239, 23.831], [8.901, 9.17, 18.678], [7.036, 10.024, 18.477], [5.079, 9.188, 18.678], [8.735, 2.423, 19.857], [6.988, 1.239, 19.675], [8.742, 3.429, 23.89], [1.748, 0.988, 23.84], [-0.0, 2.28, 23.468], [0.004, 1.027, 21.884], [8.678, 3.683, 18.258], [8.755, 10.118, 22.371], [8.754, 0.99, 23.842], [-0.001, 3.753, 22.082], [3.501, 7.528, 23.466], [1.493, 9.867, 16.238], [3.21, 0.71, 14.346], [5.25, 8.678, 23.893], [4.371, 6.758, 13.921], [5.246, 0.988, 23.827], [10.271, 6.98, 16.071], [7.009, 1.021, 21.884], [1.752, 4.866, 22.363], [9.764, 5.722, 17.696], [9.444, 8.754, 16.765], [1.732, 5.593, 20.036], [6.975, 6.087, 19.774], [5.187, 10.395, 20.268], [8.746, 4.864, 22.364], [6.987, 6.275, 21.884], [-0.137, 6.283, 19.602], [3.612, 6.329, 19.726], [0.611, 2.966, 13.571], [5.244, 4.868, 22.367], [1.753, 3.431, 23.891], [7.407, 3.976, 15.43], [1.751, 8.681, 23.892], [5.544, 7.447, 19.478], [1.733, 10.382, 20.098], [5.151, 5.043, 20.228], [7.005, 8.999, 22.081], [6.974, 4.855, 18.254], [5.246, 6.236, 23.845], [8.873, 10.42, 20.275], [3.489, 1.019, 21.879], [0.422, 5.561, 14.619], [5.252, 10.11, 22.363], [5.243, 3.429, 23.891], [8.427, 7.473, 19.546], [3.502, 8.995, 22.074], [1.802, 2.382, 20.395], [3.496, 2.279, 23.46], [3.445, 1.443, 19.778], [3.498, 3.743, 22.066], [3.254, 5.62, 15.167], [7.0, 7.528, 23.468], [0.004, 8.999, 22.071], [0.005, 6.276, 21.879], [6.993, 3.749, 22.072], [0.122, 1.502, 19.9], [0.004, 7.532, 23.462], [1.752, 10.117, 22.365], [3.505, 6.272, 21.882], [1.752, 9.344, 18.318], [5.891, 9.972, 14.001], [8.795, 6.893, 14.584], [6.996, 2.282, 23.462], [8.756, 8.679, 23.894], [5.27, 2.344, 19.748], [3.812, 5.603, 17.83], [3.615, 8.595, 14.436], [8.329, 9.155, 13.224], [-0.121, 0.59, 15.983], [1.732, 7.122, 16.823], [7.422, 6.167, 12.47], [0.524, 6.65, 9.907], [0.367, 0.478, 13.862], [7.62, 3.398, 12.662], [9.316, 2.104, 16.567], [7.231, 2.038, 15.967], [7.101, 0.816, 12.289], [3.131, 2.863, 18.216], [8.821, 4.993, 20.166], [7.305, 5.131, 13.911], [4.664, 9.514, 12.573], [0.236, 8.382, 14.4], [4.207, 5.653, 10.688], [1.853, 9.429, 13.868], [4.284, 10.382, 15.601], [0.314, 8.163, 19.123], [1.4, 1.944, 16.43], [5.233, 9.046, 16.684], [5.158, 3.814, 18.406], [1.525, 4.771, 13.19]]}, "run_times": ["melt and quench of 2 cells with the learned potential PET-MAD, 64 runs (168 atoms): 2,465 to 4,937 s each on 4 vCPUs (AMD EPYC, Intel Xeon).", "r²SCAN relaxation, 128 runs (168 atoms): 427 to 2,432 s each on 16 vCPUs (AMD EPYC, Intel Xeon).", "HSE06 single point, 4 runs (168 atoms): 837 to 1,033 s each on 16 vCPUs (AMD EPYC)."]}